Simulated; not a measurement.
{"formula": "BaMnWO6", "space_group": "P312", "property": "magnetic ground state among collinear orders", "method": {"name": "r²SCAN+U (U = 1.7 eV on Mn and 3 eV on W)", "program": "dft", "known_error": "On oxides and halides with a U in our tests, it told rightly whether a magnet has a net moment or is an antiferromagnet in 158 of 184, missed measured ordered moments by 0.3 μB on average, and gave an order to 10 of 11 that really have none. Its competing phases and elements may have used one too. Put on one zero, their energies agreed within 0.13 meV per atom in nine of ten, but about one magnetic run in fifty ended in another state."}, "notes": ["The moments are spins alone, and a site's is that within a sphere whose radius is about 0.4 of its atom's shortest bond.", "The values with spin–orbit coupling rest on a further run, with no atom moved and the spins started along c. All the others leave it out.", "In our tests on oxides, the gap in r²SCAN with a U missed measured ones by 0.5 eV on average, and was about as often too wide as too narrow."], "caution": "Some of these results are doubtful; see the notes after them.", "structure": {"cell": {"a": 5.122, "c": 5.737}, "sites": [["Ba", "1a", 0, 0, 0], ["Mn", "1d", "1/3", "2/3", 0.5], ["W", "1f", "2/3", "1/3", 0.5], ["O", "6l", 0.002, 0.3932, 0.6879]], "relaxed_in": "r²SCAN+U (U = 1.7 eV on Mn and 3 eV on W)", "starting_structure": "a calculated one from the Alexandria database"}, "values": {"magnetic_order": "ferromagnetic", "kind_of_order_is_decided_in_this_method": false, "net_moment_μB_per_formula_unit": 3.0, "magnetisation_T": 0.27, "site_moments_μB": {"Mn": 2.64, "W": 0.04}, "with_spin_orbit": {"sizes_of_spin_moments_μB": {"Mn": 2.64}, "net_spin_moment_μB_per_formula_unit": 3.0}, "without_it_on_the_same_k_points": {"sizes_of_spin_moments_μB": {"Mn": 2.64}, "net_spin_moment_μB_per_formula_unit": 3.0}, "list_of_orders": [{"order": "parallel spins", "energy_meV_per_magnetic_atom": 0}, {"order": "spins opposed in none of the Mn–Mn pairs at 5.12 Å and all at 5.74 Å", "energy_meV_per_magnetic_atom": 0.0}, {"order": "spins opposed in 2/3 of the Mn–Mn pairs at 5.12 Å and all at 5.74 Å", "energy_meV_per_magnetic_atom": 1.2}, {"order": "spins opposed in 2/3 of the Mn–Mn pairs at 5.12 Å and half at 5.74 Å", "energy_meV_per_magnetic_atom": 1.2}]}, "ground_state": {"method": "r²SCAN+U", "program": "dft", "energy_above_hull_meV_per_atom": 32}, "notes_on_the_results": {"notes": ["By their coarse meshes of k-points, the list's energies can be several meV off.", "The magnetic order is undecided, since the lowest states are too close to rank with confidence. One of them has opposed spins and no net moment, and the values are for another.", "This is the lowest state found from six collinear starts. The list's distances and energies, per Mn, are from rougher runs with fewer k-points, on the structure relaxed from parallel spins. With the full k-points, and relaxed only where that promised a gain, the best other state lies within 0.1 meV per Mn of it. The gap depends on the order: in r²SCAN+U and on the same k-points, another state, with opposed spins and no net moment, has a gap that is 0.10 eV wider. In the rougher runs, an opposed order at +1.2 meV per Mn has a gap in r²SCAN+U that is 0.22 eV wider than parallel spins'. The list leaves out further states, from +1.3 up."]}}